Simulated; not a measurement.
{"formula": "(NH4)2NaFeF6", "space_group": "Fm-3m", "property": "infrared spectrum", "method": {"name": "r²SCAN+U (U = 2.5 eV on Fe), from the harmonic vibrations at Γ and the Born charges, with those charges from Berry phases, and with the electronic permittivity in HSE06", "program": "dft", "known_error": "In our tests of r²SCAN on 200 measured infrared and Raman lines of 41 crystals, half of the frequencies were within 1.6% and nine in ten within 7%, soft ones worst, but no intensity was compared with a measurement; none of those tests was on a magnet."}, "notes": ["In our tests HSE06's electronic permittivity was 5% below the measured one in MnO, and 7 to 25% below PBEsol+U's in four oxides.", "Only a few kinds of bond are examined in naming a mode's motion, so it may also stretch others.", "The magnetic order has less symmetry than the atoms, and the modes are averaged over its domains, so any splitting that it causes is left out.", "The lines are at their harmonic, transverse frequencies, and a negative one is imaginary. Stability away from Γ wasn't calculated. Intensities are areas, averaged over directions and for a mole of the formula as it's written. A relative one has the largest as 100, and is null where symmetry forbids the line. Only the main shares of the kinetic energy are given.", "Harmonic stretches of bonds to H lie several per cent above the real ones.", "The remaining notes are on the crystal's structure and ground state.", "In our tests on five chlorides and bromides, the gap in r²SCAN with a U was up to 1.5 eV too narrow. We have tested no fluoride, whose gap may be several eV too narrow.", "r²SCAN+U can choose the wrong magnetic order, or give one to a crystal that really has none."], "caution": "Some of these results are doubtful; see the notes after them.", "structure": {"cell": {"a": 8.525}, "sites": [["Na", "4a", 0, 0, 0], ["Fe", "4b", 0.5, 0.5, 0.5], ["N", "8c", 0.25, 0.25, 0.25], ["H", "32f", 0.3191, 0.3191, 0.3191], ["F", "24e", 0.2727, 0, 0]], "relaxed_in": "r²SCAN+U (U = 2.5 eV on Fe)", "starting_structure": "a calculated one from the Materials Project"}, "values": {"infrared_active_lines": 6, "strongest_line_cm-1": null, "as_calculated_for_the_unstable_structure": {"strongest_line_cm-1": 3494, "its_intensity_km_per_mol": 3754, "total_intensity_km_per_mol": 7222, "highest_polar_longitudinal_frequency_cm-1": 3522, "lines": [{"frequency_cm-1": -329, "symmetry": "T1g", "relative_intensity": null, "raman_active": false, "kinetic_energy": "H 96%", "motion": "turns NH₄ groups"}, {"frequency_cm-1": -310, "symmetry": "T2u", "relative_intensity": null, "raman_active": false, "kinetic_energy": "H 92%", "motion": "turns NH₄ groups"}, {"frequency_cm-1": 92, "symmetry": "T1g", "relative_intensity": null, "raman_active": false, "kinetic_energy": "F 96%"}, {"frequency_cm-1": 168, "symmetry": "T1u", "relative_intensity": 27, "raman_active": false, "kinetic_energy": "N 53%, F 19%, H 17%", "motion": "shifts NH₄ groups"}, {"frequency_cm-1": 176, "symmetry": "T2g", "relative_intensity": null, "raman_active": true, "kinetic_energy": "N 74%, H 23%", "motion": "shifts NH₄ groups"}, {"frequency_cm-1": 187, "symmetry": "T2u", "relative_intensity": null, "raman_active": false, "kinetic_energy": "F 92%"}, {"frequency_cm-1": 192, "symmetry": "T1u", "relative_intensity": 3, "raman_active": false, "kinetic_energy": "Na 78%"}, {"frequency_cm-1": 249, "symmetry": "T2g", "relative_intensity": null, "raman_active": true, "kinetic_energy": "F 96%"}, {"frequency_cm-1": 260, "symmetry": "T1u", "relative_intensity": 6, "raman_active": false, "kinetic_energy": "F 56%, Fe 38%"}, {"frequency_cm-1": 379, "symmetry": "Eg", "relative_intensity": null, "raman_active": true, "kinetic_energy": "F 100%", "motion": "stretches Fe–F"}, {"frequency_cm-1": 475, "symmetry": "T1u", "relative_intensity": 27, "raman_active": false, "kinetic_energy": "F 67%, Fe 32%", "motion": "stretches Fe–F"}, {"frequency_cm-1": 526, "symmetry": "A1g", "relative_intensity": null, "raman_active": true, "kinetic_energy": "F 100%", "motion": "stretches Fe–F"}, {"frequency_cm-1": 1413, "symmetry": "T2g", "relative_intensity": null, "raman_active": true, "kinetic_energy": "H 85%, N 15%", "motion": "bends NH₄ groups"}, {"frequency_cm-1": 1432, "symmetry": "T1u", "relative_intensity": 29, "raman_active": false, "kinetic_energy": "H 84%, N 15%", "motion": "bends NH₄ groups"}, {"frequency_cm-1": 1654, "symmetry": "Eu", "relative_intensity": null, "raman_active": false, "kinetic_energy": "H 100%", "motion": "bends NH₄ groups"}, {"frequency_cm-1": 1715, "symmetry": "Eg", "relative_intensity": null, "raman_active": true, "kinetic_energy": "H 100%", "motion": "bends NH₄ groups"}, {"frequency_cm-1": 3407, "symmetry": "A2u", "relative_intensity": null, "raman_active": false, "kinetic_energy": "H 100%", "motion": "stretches N–H symmetrically"}, {"frequency_cm-1": 3414, "symmetry": "A1g", "relative_intensity": null, "raman_active": true, "kinetic_energy": "H 100%", "motion": "stretches N–H symmetrically"}, {"frequency_cm-1": 3486, "symmetry": "T2g", "relative_intensity": null, "raman_active": true, "kinetic_energy": "H 92%", "motion": "stretches N–H antisymmetrically"}, {"frequency_cm-1": 3494, "symmetry": "T1u", "relative_intensity": 100, "raman_active": false, "kinetic_energy": "H 92%", "motion": "stretches N–H antisymmetrically"}]}}, "ground_state": {"method": "r²SCAN+U", "program": "dft", "energy_above_hull_meV_per_atom": 5, "magnetic_order": "antiferromagnetic"}, "notes_on_the_results": {"notes": ["By symmetry, the optical modes are 2A1g + 2Eg + 4T2g, seen in Raman spectra alone; 6T1u, seen in infrared spectra alone; and A2u + Eu + 2T1g + 2T2u, seen in neither.", "No line or strength counts as a value, since the structure is unstable.", "The Born charges, as means over directions and each element's atoms, are 1.20 for Na, 3.06 for Fe, −0.49 for N, 0.43 for H and −1.12 for F. A line's dipole needn't follow from the mean Born charges, since their principal values run from −1.52 to −0.92 for F. A flat surface's strongest phonon polariton, at which the permittivity is −1, lies at 3513 cm⁻¹.", "An imaginary frequency means that in r²SCAN+U the crystal would distort along that vibration. Moving the atoms along the vibration at 329i cm⁻¹ would lower the space group to I4/m, R-3 or C2/m, or further, depending on how its components are combined."]}, "run_times": {"this_property": ["r²SCAN+U finite-difference Γ-point phonons with their ground state (36 atoms, 36 k-points, spin-polarised): 99 s on 16 vCPUs (AMD EPYC).", "r²SCAN+U single point with Berry-phase polarisation, 5 runs (36 atoms, 48 k-points, spin-polarised): 11 to 29 s each on 4 vCPUs (AMD EPYC), summing to 2.0 min.", "r²SCAN+U single point with Berry-phase polarisation, 12 runs (36 atoms, 48 k-points, spin-polarised): 10 to 24 s each on 16 vCPUs (AMD EPYC), summing to 3.0 min.", "HSE06 single point (36 atoms, 8 k-points, spin-polarised): 16 s on 16 vCPUs (AMD EPYC).", "HSE06 DFPT permittivity and Born charges with their ground state (36 atoms, 8 k-points, further k-points of its own for the field's response, spin-polarised): 3.8 min on 16 vCPUs (AMD EPYC).", "Together these used 2.5 vCPU-hours."]}}